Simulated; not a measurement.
{"formula": "N3SO2F", "space_group": "Cc", "property": "Bader charges", "method": {"name": "r²SCAN+rVV10, with Bader's analysis of the density", "program": "our DFT code", "known_error": "In our tests on over 100 crystals, our DFT code's and VASP's mean charges of an element differed by 0.01 e in the median, and by about 0.3 e at most, in perchlorates, where our DFT code's match a calculation with all the electrons."}, "notes": ["Sites are numbered by element in the order of the structure's list, and are given only where an element's atoms differ by 0.05 e or more.", "A Bader charge is not an oxidation state: in a salt it's usually smaller, and in an alloy it also counts how the atoms share the space.", "Our own script averages the atoms' charges, and gives any maximum of the density on a bond between two like atoms of a non-metal or metalloid to those atoms.", "The remaining notes are on the crystal's structure and ground state.", "In a crystal of molecules, the gap in r²SCAN+rVV10 was typically 35 to 45% narrower than by G₀W₀ in our tests."], "structure": {"cell": {"a": 6.868, "b": 13.221, "c": 4.907, "beta": 121.28}, "sites": [["N", "4a", 0, 0.0904, 0], ["N", "4a", 0.1607, 0.1296, 0.0546], ["N", "4a", 0.3321, 0.1823, 0.131], ["S", "4a", 0.4863, 0.145, 0.9789], ["O", "4a", 0.089, 0.2667, 0.4465], ["O", "4a", 0.3727, 0.0724, 0.7324], ["F", "4a", 0.1799, 0.4124, 0.7738]], "relaxed_in": "r²SCAN+rVV10", "starting_structure": "a measured one from the Crystallography Open Database"}, "values": {"mean_charges_e": {"N": -0.14, "S": 3.83, "O": -1.34, "F": -0.71}, "charges_of_unlike_sites_e": {"N1": 0.25, "N2": -0.12, "N3": -0.56}, "mean_basin_volumes_Å3": {"N": 13.7, "S": 4.1, "O": 17.0, "F": 15.6}}, "ground_state": {"method": "r²SCAN+rVV10", "program": "our DFT code", "energy_above_hull_meV_per_atom": 343, "magnetic_order": "none"}, "notes_on_the_results": {"notes": ["The remaining notes are on the crystal's structure and ground state.", "Its volume ends 6% smaller than in the measured structure from which it began. The calculation leaves out thermal and zero-point expansion."]}, "run_times": {"this_property": ["Our DFT code, r²SCAN+rVV10 single point with Bader charges (14 atoms, 216 k-points): 19 s on 16 vCPUs (Intel Xeon)."]}}